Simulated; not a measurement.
{"molecule": "YH(OiPr)2", "what": "The cross section and rate for the ionisation of hydridodiisopropoxoyttrium by electrons, with its polarisability, in the gas", "formula": "C6H15O2Y", "ligands": {"OiPr": "isopropoxo"}, "about": "Each species is calculated as one molecule in vacuum, in its lowest form found. Molecules are chosen to fill series, and some have never been made.", "series": ["The ions of MH(OiPr)2, in the gas", "The ions of Y(OiPr)2X, in the gas", "The ions of YHX2, in the gas"], "method": {"structure": "The lowest form found of the neutral, a singlet, from starts that the learned potential OrbMol-v2 proposed. It was relaxed in ωB97X-D3(BJ), in PySCF.", "cross_section": "The binary-encounter-Bethe (BEB) model of Kim and Rudd (Phys. Rev. A 50, 3954), a formula with no fitted constant, on the binding and kinetic energies of Hartree–Fock orbitals from PySCF 2.15.1. Those are in def2-TZVP. The level with the largest share (99%) of the orbital that ωB97X-D3(BJ)'s ion lacks is moved to ωB97M-V's vertical ionisation energy, as is any that lies above that, and the others keep Hartree–Fock's energies, which are often too deep. The rates depend strongly on those levels, so they're rougher than the peak. It's the total over all the ions that a collision gives, but leaves out excitation followed by autoionisation. Orbitals of like energies are listed together. Atoms beyond Ne have that basis uncontracted, and SBKJC core potentials, after Huo and Kim (Chem. Phys. Lett. 319, 576). Ionisation from those cores is left out.", "on_G₀W₀'s_levels": "The same sum, on ωB97X-D3(BJ)'s orbitals in that basis, with their binding energies from PySCF's G₀W₀ (density-fitted, by analytic continuation), and with no level moved. Each estimates a band of the photoelectron spectrum, without spin–orbit coupling, though beyond about 20 eV a real band often breaks up into satellites. Levels that DFT puts deeper than 40 eV only keep DFT's energies, and are marked so. A level's make-up is Löwdin's, in the free atoms' orbitals.", "dipole_and_polarisability": "ωB97M-V without its VV10 term, in PySCF, with all electrons in x2c-TZVPPall and diffuse functions. The polarisability is the electronic part alone, from the dipole in small static fields."}, "checks_against_measurements": ["On 1 measured peak cross section of a transition metal's compound, BEB on Hartree–Fock's levels is off by 0.30 Å² (2.0%), but that is too few to judge. BEB on G₀W₀'s levels is off by 9.7%.", "The rates, and the cross sections away from the peak, aren't checked.", "On 23 measured first photoelectron bands of transition metals' compounds (mostly closed shells), G₀W₀ is off by a mean of 0.25 eV (2.6%) and at most 0.7 eV, which passes the limit of 5% that was set beforehand. Their deeper levels aren't checked.", "On 16 measured polarisabilities (of hydrides, halides, three metallocenes and OsO4), ωB97M-V is off by a mean of 0.31 Å³ (3.6%), which passes the limit of 6% that was set beforehand, as do its trends. It had no case like this one, so this counts as unchecked."], "vertical_ionisation_energy_eV": {"ωB97M-V": 8.9, "PBE0-D3(BJ)": 8.4, "r²SCAN-D4": 8.05, "B2GP-PLYP-D3(BJ)": 8.61}, "Hartree–Fock_orbitals_[binding_eV,kinetic_eV,electrons]": [[9.5, 15.7, 2, "moved to the ionisation energy"], [11.3, 49.0, 6], [11.5, 50.0, 2], [13.6, 34.9, 6], [13.9, 35.4, 2], [14.3, 39.7, 4], [14.5, 27.0, 4], [16.0, 34.3, 4], [16.4, 34.9, 4], [17.4, 32.6, 4], [21.1, 40.2, 4], [25.3, 35.0, 4], [27.7, 42.0, 4], [33.7, 53.7, 4], [35.4, 36.6, 2], [36.4, 51.3, 2], [37.4, 49.1, 2], [60.5, 24.3, 2], [305.6, 436.0, 12], [558.1, 794.4, 4]], "BEB_cross_section_Å²": {"10 eV": 0.284, "12 eV": 0.978, "15 eV": 2.94, "20 eV": 7.86, "30 eV": 15.2, "50 eV": 21.5, "70 eV": 23.1, "100 eV": 22.8, "200 eV": 18.4, "500 eV": 10.9, "1000 eV": 6.66}, "its_peak": {"eV": 78, "Å²": 23.2}, "BEB_rate_coefficient_for_Maxwellian_electrons_m³_per_s": {"kT = 2 eV": {"value": 5.7e-16, "with_the_methods'_highest_and_lowest_ionisation_energies": [5.7e-16, 8.5e-16]}, "kT = 3 eV": {"value": 4.4e-15, "with_the_methods'_highest_and_lowest_ionisation_energies": [4.4e-15, 5.5e-15]}, "kT = 5 eV": {"value": 2.9e-14, "with_the_methods'_highest_and_lowest_ionisation_energies": [2.9e-14, 3.2e-14]}, "kT = 10 eV": {"value": 1.5e-13, "with_the_methods'_highest_and_lowest_ionisation_energies": [1.5e-13, 1.6e-13]}}, "on_G₀W₀'s_levels": {"G₀W₀_levels_[binding_eV,kinetic_eV,electrons,make-up]": [[8.8, 18.6, 2, "66% H 1s"], [10.0, 53.9, 4, "65% O 2p"], [10.2, 49.8, 4, "54% O 2p, 20% C 2p"], [12.8, 34.8, 8, "50% C 2p, 33% H 1s"], [13.3, 41.0, 4, "44% C 2p, 28% O 2p"], [13.8, 27.6, 4, "59% C 2p, 38% H 1s"], [14.7, 33.2, 4, "62% C 2p"], [15.2, 35.2, 4, "54% C 2p"], [16.0, 32.9, 4, "53% C 2p"], [19.0, 41.1, 4, "28% H 1s, 26% C 2p"], [22.4, 35.9, 4, "48% C 2s, 33% H 1s"], [24.1, 43.7, 4, "48% C 2s, 22% H 1s"], [29.2, 63.3, 4, "45% O 2s"], [32.6, 38.8, 6, "87% Y 4p"], [53.6, 24.5, 2, "98% Y 4s", "DFT's"], [279.7, 435.5, 12, "99% C 1s", "DFT's"], [521.9, 793.8, 4, "100% O 1s", "DFT's"]], "BEB_cross_section_Å²": {"10 eV": 0.285, "12 eV": 1.49, "15 eV": 4.19, "20 eV": 10.0, "30 eV": 18.2, "50 eV": 25.0, "70 eV": 26.5, "100 eV": 25.9, "200 eV": 20.6, "500 eV": 12.2, "1000 eV": 7.38}, "its_peak": {"eV": 75, "Å²": 26.6}, "BEB_rate_coefficient_for_Maxwellian_electrons_m³_per_s": {"kT = 2 eV": 7.9e-16, "kT = 3 eV": 6e-15, "kT = 5 eV": 3.7e-14, "kT = 10 eV": 1.9e-13}, "agreement": "Its first level, at 8.83 eV, is 1% below ωB97M-V's vertical ionisation energy. Its peak is 14% above that on Hartree–Fock's levels, and its rate at kT = 3 eV is 35% above theirs."}, "in_ωB97M-V": {"dipole_moment_D": 2.8, "mean_polarisability_Å³": 19.3}, "atoms_in_ωB97X-D3(BJ)_Å": "Y 0.000 0.000 0.000; H -0.027 -0.184 2.034; C 0.228 -1.979 -3.514; C 0.685 -2.533 -2.166; C 2.177 -2.860 -2.159; O 0.391 -1.616 -1.142; H -0.851 -1.755 -3.493; H 0.769 -1.046 -3.743; H 0.414 -2.697 -4.329; H 0.125 -3.468 -1.964; H 2.480 -3.246 -1.174; H 2.764 -1.951 -2.372; H 2.424 -3.617 -2.920; C -0.078 2.546 -3.123; C -0.439 2.923 -1.687; C -1.867 3.451 -1.577; O -0.271 1.814 -0.840; H -0.751 1.752 -3.488; H -0.164 3.411 -3.801; H 0.957 2.169 -3.174; H 0.252 3.722 -1.352; H -2.102 3.704 -0.532; H -2.583 2.683 -1.918; H -2.009 4.352 -2.194", "run_times": ["ωB97X-D3(BJ) relaxations of a neutral species, with its vibrations, and its single points in four functionals and with spin–orbit coupling, and its ions at that structure, its Hartree–Fock orbitals and its dipole in small fields, in PySCF (24 atoms): 1,197 s on 16 vCPUs (AMD EPYC).", "ωB97X-D3(BJ) single points of a neutral and its cation, with the neutral's Hartree–Fock orbitals and G0W0 levels, in PySCF (24 atoms): 148 s on 16 vCPUs (AMD EPYC)."]}